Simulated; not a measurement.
{"formula": "K6MnTe4", "space_group": "P6_3mc", "property": "magnetocrystalline anisotropy and orbital moments", "method": {"name": "r²SCAN with spin–orbit coupling, in the projected form, by second variation", "program": "dft", "known_error": "On insulators with first-row d³ or high-spin d⁵ ions in our tests, it missed the measured anisotropy by up to 0.35 meV per magnetic atom. On eight of those in the DFT code, second variation missed by up to 0.13 meV, which was half of that crystal's measured value, and gave the wrong sign for one with a tiny anisotropy. r²SCAN has no unique form for spins that can tilt. On 60 random magnets with small cells, in the DFT code but with older PAW data and coarser k-meshes, the spin–orbit part in its multicollinear form, which we trust less, differed from the projected form's by a median of 21%, and had the other sign for 6. In the projected form, second variation came within 10% of self-consistent runs for 56 of the 58 of those that had both."}, "notes": ["These values belong to the calculated collinear order, which may well not be the real one, and another order would have others.", "In the calculated order, spins are opposed in all of the Mn–Mn pairs at 7.54 Å and in none at 8.24 Å. The real crystal's pattern can be another.", "The anisotropy is for 0 K, and includes the dipolar energy. We haven't tested the orbital moments against measurements.", "An element's sites are numbered as they come in the structure.", "The remaining notes are on the crystal's structure and ground state.", "Without a U, the gap in r²SCAN+rVV10 of a compound with moments on an open d shell can be several times too narrow.", "r²SCAN+rVV10 can choose the wrong magnetic order, or give one to a crystal that really has none."], "caution": "Some of these results are doubtful; see the notes after them.", "values": {"anisotropy_constant_MJ_per_m3": 0.02, "anisotropy_energy_meV_per_magnetic_atom": 0.054, "easy_axis": "c", "direction_is_clear_of_the_known_error": false, "orbital_moments_μB": {"spins along c": {"Mn": 0.027, "Te1": 0.003}, "spins along a": {"Mn": 0.026, "Te1": 0.001}}}, "structure": {"cell": {"a": 10.932, "c": 8.241}, "sites": [["K", "6c", 0.1481, 0.8519, 0], ["K", "6c", 0.4767, 0.5233, 0.3123], ["Mn", "2b", "1/3", "2/3", 0.6938], ["Te", "2b", "1/3", "2/3", 0.0299], ["Te", "6c", 0.194, 0.806, 0.5916]], "relaxed_in": "r²SCAN+rVV10", "starting_structure": "a measured one from the Crystallography Open Database"}, "ground_state": {"method": "r²SCAN+rVV10", "program": "dft", "energy_above_hull_meV_per_atom": 0, "magnetic_order": "antiferromagnetic"}, "notes_on_the_results": {"notes": ["Spin–orbit coupling is added to the collinear state by second variation. In r²SCAN the spin moments within atomic spheres are Mn ±4.40 μB. Without spin–orbit coupling, and on a rough k-mesh, the gap is about 2.1 eV.", "The easy axis comes out as c. Spins at right angles to it, along a, cost 0.054 meV per magnetic atom more, so K = 0.0201 MJ/m³, to within about 0.0002 from the k-points and their smearing. In our tests on insulators semilocal functionals have missed by as much as this K, so which direction is easiest is in some doubt.", "In meV per magnetic atom, the energy along a less that along c is made of +0.049 from spin–orbit coupling in second variation and +0.005 from the dipolar fields between the atoms (without a sample's shape). Half the change in each element's spin–orbit energy is K −0.001, Mn +0.026, Te +0.022. That splits what two elements cause together equally between them, and would add up to the first part if second order were exact.", "Orbital moments are means over a site's atoms, projected on orthogonalised (Löwdin) atomic orbitals, in second variation, and positive where parallel to the atom's spin.", "The dipolar part is summed over the spin density of the run without spin–orbit coupling. It leaves out each atom's field on itself, taking an atom to be all the points that lie nearest to it.", "In its projected form, r²SCAN sees the spin density only along the direction that is being tested, so a tilt of the spins away from that direction has no exchange field.", "The finest k-mesh has 216 points, with a smearing of 0.05 eV. The directions are compared by their free energies at that smearing. The PAW data and the cutoff, of 528 eV, are the defaults of the DFT code.", "The remaining notes are on the crystal's structure and ground state.", "The spins lie 7.5 Å or more apart and hardly couple, so they would be paramagnetic at all but the lowest temperatures."]}, "run_times": {"this_property": ["r²SCAN single point (22 atoms, 3×3×3 k-mesh, spin-polarised): 2.1 min on 8 vCPUs (Intel Xeon).", "NumPy and SciPy, dipolar sum over the spin density: 57 s on 8 vCPUs (Intel Xeon).", "r²SCAN single point with force-theorem magnetic anisotropy, continued from the converged state (22 atoms, 3×3×3 k-mesh, 6×6×6 k-mesh for the non-self-consistent bands, spin-polarised): 9.7 min on 8 vCPUs (Intel Xeon).", "Together these used 1.7 vCPU-hours."]}}